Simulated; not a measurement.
{"title": "Diffusion of Os through TaB₂, by Ta vacancies", "series": ["Guests in TaB₂, on the Ta site", "Os in conducting borides, oxides and phosphides, on a metal's site"], "method": "Plane-wave PAW DFT in our DFT code, in a neutral periodic cell of the ideal crystal, of fixed size, at 0 K, with no zero-point energy or spin–orbit coupling. The learned potential PET-OMat-S 1.0 proposed starting structures, and gives none of the values. r²SCAN relaxed them with quicker settings: a 2×2×2 k-mesh, a smearing of 0.2 eV, coarser grids, larger cores for a host's late metals, and plane waves that fade out around 390 eV. r²SCAN's energies are single points at those structures, on a 6×6×5 mesh (interpolated from a coarser one) with that cutoff at 570 eV and a search for lower electronic and magnetic states, and are extrapolated from a smearing of 0.1 eV to none. PBEsol, RPBE and optB86b-vdW gave single points on the coarse mesh, with spin only where r²SCAN has moments and with those structures stretched to each one's own lattice, and take r²SCAN's correction for the mesh. Tantalum has 13 valence electrons.", "search": "The potential found 20 forms and tried 116 paths between them. r²SCAN then made 27 relaxations, screened the saddles that could matter by single points, and made 17 climbing-image elastic bands, from bent starts. No saddle's vibrations were calculated. The search allows one vacancy, within 5.6 Å of the guest, and at most one host atom on a wrong site, so it leaves out clusters of vacancies. This is diffusion through the perfect lattice, while in a real film grain boundaries are often much faster.", "definitions": "The migration barrier is the highest saddle of the lowest path found on which the guest can travel without end, over the defect's lowest form. The pair has to travel as a whole, so the vacancy must also get round the guest, or leave it and come back. A binding energy is positive where the two attract. The activation energies are the highest saddle over the lone guest on its site, with and without the cost of making the vacancy, and hold at low temperature while few guests are paired. But where a vacancy costs less than the binding energy, most guests on these sites are paired in equilibrium, so the one with equilibrium vacancies counts from the pair, and equals the migration barrier. Clusters aren't allowed for. A guest that prefers another sort of site has to pay that difference too. A removed host atom joins its own pure element (body-centred cubic Ta; α-rhombohedral B), so energies for different sites aren't for one equilibrium. A relaxation volume is by how much the defect would swell the crystal at a fixed shape (which the bulk modulus also assumes), and directions are on the conventional cell's three axes.", "known_errors": "Against measurements, the main method's activation energies with equilibrium vacancies, taken at a pure element's chemical potential or midway between the two and not at these records' narrower limits, were 51% off on average (2.25 eV, and at worst 101% too high, for Mo in MoSi₂) for 10 cases in TiC, ZrC, NbC, NiAl, MoSi₂, TiSi₂, CoSi₂ and TiN, and 9 were too high. That misses our mark for the values. The other functionals erred alike. The cell's size and the search's limits explain a part. The rest, which wasn't tested, is probably that real samples are off stoichiometry, and diffuse by clusters of defects or along boundaries. So diffusion in a real film may be many decades faster. The barrier wasn't checked apart from the other terms. In tests, a final mesh 1.6 times as dense moved 9 barriers by 0.01 eV on average (0.4% of their size, and 0.03 eV at most), and 21 vacancies' formation energies by 0.03 eV on average (1.4% of their size, and 0.13 eV at most). Cells of twice the size moved 14 barriers by 0.09 eV on average (3.0% of their size, and 0.39 eV at most), and 12 vacancies' formation energies by 0.07 eV on average (2.3% of their size, and 0.29 eV at most). VASP in our DFT code's place moved 7 barriers by 0.01 eV on average (0.3% of their size, and 0.02 eV at most), and 4 vacancies' formation energies by 0.01 eV on average (0.3% of their size, and 0.02 eV at most). The search can miss a lower path or form. Of 53 routes that a test searched again, twice as hard and with other potentials, 4 ended with a saddle or a resting form over 0.1 eV lower, and 2 with one that much higher, by up to 23% of the barrier. Binding energies are less sure in proportion. The denser mesh moved 7 of them by 0.03 eV on average (9% of their size, and 0.06 eV at most), and the larger cells moved 10 by 0.04 eV (10%, and 0.14 eV at most).", "host": {"name": "TaB₂", "structure": "AlB₂ type", "space_group": "P6/mmm (191)", "r²SCAN lattice constants, Å": [3.09, 3.09, 3.304], "r²SCAN bulk modulus, GPa": 315, "supercell": "192 sites, at least 12.36 Å from their images", "formation energy, eV per atom": {"r²SCAN": -0.68, "PBEsol": -0.71, "RPBE": -0.63, "optB86b-vdW": -0.66}, "r²SCAN mean Bader charges, e": {"Ta": 1.53, "B": -0.77}}, "values": {"migration barrier, eV": {"r²SCAN": 4.56, "PBEsol": 4.81, "RPBE": 4.36, "optB86b-vdW": 4.45}, "vacancy's formation energy, eV": {"against pure Ta": {"r²SCAN": 0.18, "PBEsol": 0.76, "RPBE": 0.18, "optB86b-vdW": 0.42}}, "binding energy of the lowest pair, eV": {"r²SCAN": 0.14, "PBEsol": 0.09, "RPBE": 0.13, "optB86b-vdW": 0.08}, "activation energy at a fixed concentration of vacancies, eV": {"r²SCAN": 4.42, "PBEsol": 4.72, "RPBE": 4.23, "optB86b-vdW": 4.37}, "r²SCAN binding energy of a pair 5.35 Å apart, eV": 0.14, "the path's highest hop that moves the guest": {"in which": "the guest moves 2.88 Å", "its top over the lowest pair, eV": {"r²SCAN": 2.62, "PBEsol": 2.7, "RPBE": 2.53, "optB86b-vdW": 2.51}}, "directions": "That barrier is for travel within the (0 0 1) plane or any equivalent. A vacancy that goes further than 5.6 Å from the guest wasn't tried, and might open more directions at that barrier.", "migration barrier in all three dimensions (an upper bound), eV": {"r²SCAN": 7.44, "PBEsol": 7.72, "RPBE": 6.99, "optB86b-vdW": 7.32}, "agreement": "r²SCAN, PBEsol, RPBE and optB86b-vdW put the migration barrier from 4.36 to 4.81 eV, a spread of 10% of r²SCAN's value."}, "rates": {"about": "Each is log₁₀ of a rate in s⁻¹, as ν exp(−E/kT) with that functional's energy. ν is 3.5 THz, the frequency in a sine-shaped well of the limiting hop's r²SCAN height, length and mass. That leaves out the entropy and the number of equivalent hops, which can add two or more decades, and an error of 0.1 eV is 0.75 decades at 400 °C.", "one pair's passages over the highest saddle": {"100 °C": {"r²SCAN": -49.0, "PBEsol": -52.4, "RPBE": -46.4, "optB86b-vdW": -47.6}, "400 °C": {"r²SCAN": -21.6, "PBEsol": -23.5, "RPBE": -20.1, "optB86b-vdW": -20.8}, "800 °C": {"r²SCAN": -8.9, "PBEsol": -10.0, "RPBE": -7.9, "optB86b-vdW": -8.4}}}, "the lowest form, in r²SCAN": {"form": "The guest is on a site of Ta, 0.57 Å from its centre. Empty site: Ta (5.4 Å from the guest).", "guest's nearest atoms' distances, Å": {"B": [2.15, 2.15, 2.15, 2.15, 2.15, 2.16]}, "guest's Bader charge, e": -0.18, "guest's Bader volume, Å³": 14.7, "guest's moment, μB": 0.0, "relaxation volume, Å³": -2.0, "atoms around the guest (x y z from it, Å)": "B 0.00 1.82 1.15; B 1.58 0.91 1.15; B -1.58 0.91 1.15; B 1.57 -0.91 1.15; B -1.57 -0.91 1.15; B 0.00 -1.84 1.14; Ta 0.00 -0.01 2.81; B 0.00 1.75 -2.22; B 1.52 -0.88 -2.23; B -1.52 -0.88 -2.23; B 1.52 0.88 -2.23; B -1.52 0.88 -2.23; B 0.00 -1.77 -2.23; Ta 3.08 0.00 -0.59; Ta -3.08 0.00 -0.59; Ta 1.54 2.66 -0.59; Ta -1.54 2.66 -0.59; Ta 1.53 -2.68 -0.59; Ta -1.53 -2.68 -0.59"}, "the highest saddle, in r²SCAN": {"on a hop in which": "an atom of Ta moves 3.07 Å", "that atom's nearest atoms' distances, Å": {"B": [2.08, 2.08, 2.33, 2.33, 2.43, 2.43, 2.44, 2.44], "Os": [2.62]}, "guest's nearest atoms' distances, Å": {"B": [2.11, 2.11, 2.28, 2.28, 2.3, 2.3, 2.7, 2.7, 2.73, 2.73], "Ta": [2.62, 2.69, 2.7]}, "guest's Bader charge, e": -0.36, "guest's Bader volume, Å³": 14.5, "guest's moment, μB": 0.0, "relaxation volume, Å³": 5.0, "atoms around the guest (x y z from it, Å)": "B -1.04 0.59 1.73; B -1.04 0.59 -1.73; B 0.54 1.43 -1.69; B 0.54 1.43 1.69; B -0.97 -1.21 -1.69; B -0.97 -1.21 1.69; Ta 2.26 -1.34 0.00; Ta -1.07 2.47 0.00; Ta -2.68 -0.32 0.00; B 2.09 0.45 -1.64; B 2.09 0.45 1.64; B 0.64 -2.08 -1.65; B 0.64 -2.08 1.65; Ta 2.08 2.25 0.00; Ta -0.90 -2.94 0.00; B 2.11 -1.24 -2.08; B 2.11 -1.24 2.08; B -2.58 1.47 -1.67; B -2.58 1.47 1.67"}, "path": {"about": "Energies here are r²SCAN's with the quicker settings, over form A, which is the lowest with the final ones. These hops can be repeated without end, and each round advances the guest by 1.55 Å along [1 1 0] on average.", "forms": {"A": {"energy, eV": 0.0, "form": "The guest is on a site of Ta, 0.57 Å from its centre. Empty site: Ta (5.4 Å from the guest)."}, "B": {"energy, eV": 0.18, "form": "The guest is on a site of Ta, 0.47 Å from its centre. Empty site: Ta (3.0 Å from the guest)."}}, "hops": [{"from": "B", "to": "B", "in which": "the guest moves 2.88 Å", "top, eV": 2.57}, {"from": "B", "to": "B", "in which": "an atom of Ta moves 3.07 Å", "top, eV": 4.56}]}, "notes_on_the_results": {"doubts": ["In r²SCAN this ideal crystal would gain by forming vacancies at any chemical potentials, so a real one probably differs from it, and nothing is given for an equilibrium."]}, "run_times": ["r²SCAN relaxation of the perfect supercell, in our DFT code (192 atoms): 106 s on 16 vCPUs (AMD EPYC).", "r²SCAN single points at the full cutoff, on the fine mesh with a search for lower electronic states, and on the coarse mesh, in our DFT code, 8 runs (191 to 192 atoms): 33 to 72 s each on one H100.", "single points in PBEsol, RPBE, optB86b-vdW, in our DFT code, 4 runs (191 to 192 atoms): 11 to 90 s each on one H100.", "relaxations of a reference crystal or molecule in each functional, in our DFT code, 8 runs (1 to 36 atoms): 11 to 83 s each on 8 vCPUs (AMD EPYC, AMD EPYC 9755).", "a search for forms and paths with the learned potential PET-OMat-S 1.0, which only proposes structures (191 atoms): 3,102 s on 8 vCPUs (AMD EPYC).", "a stretch of the search for the lowest path, which is many r²SCAN relaxations and elastic bands, in our DFT code (191 atoms): 1,197 s on one H100.", "a search for single sites' forms with the learned potential PET-OMat-S 1.0, which only proposes structures, 2 runs (191 to 192 atoms): 135 to 785 s each on 4 vCPUs (AMD EPYC).", "r²SCAN relaxations of one site, in our DFT code, 2 runs (191 to 192 atoms): 107 to 355 s each on 8 vCPUs (AMD EPYC, AMD EPYC 9755)."]}